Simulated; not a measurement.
{"formula": "Ni3Pt", "space_group": "Cmmm", "property": "magnetic ground state among collinear orders", "method": {"name": "r²SCAN", "program": "dft", "known_error": "On metals of V to Ni other than oxides and halides in our tests, it told rightly whether a magnet has a net moment or is an antiferromagnet in 82 of 96, made strong magnets' net moments 14% too large on average, and gave moments to 13 of 22 that have no magnetic order. Its competing phases and elements may have used one too. Put on one zero, their energies agreed within 0.13 meV per atom in nine of ten, but about one magnetic run in fifty ended in another state."}, "notes": ["The moments are spins alone, and a site's is that within a sphere whose radius is about 0.4 of its atom's shortest bond.", "A label such as Ni1 counts that element's sites, in the structure's order.", "The values with spin–orbit coupling rest on a further run, with no atom moved and the spins started along c. All the others leave it out.", "Moments that are too large can reverse the polarisation's sign, as they do in iron.", "In our tests r²SCAN made most magnetic metals' net moments too large, a few by over half. A weak moment can be several times too large, and even a large one may not be real."], "caution": "Some of these results are doubtful; see the notes after them.", "structure": {"cell": {"a": 5.127, "b": 10.31, "c": 3.597}, "sites": [["Ni", "4e", 0.25, 0.25, 0], ["Ni", "4g", 0.2366, 0, 0], ["Ni", "4j", 0, 0.1214, 0.5], ["Pt", "4j", 0, 0.3711, 0.5]], "relaxed_in": "r²SCAN", "starting_structure": "a calculated one from the Alexandria database"}, "values": {"magnetic_order": "ferromagnetic", "kind_of_order_is_decided_in_this_method": true, "net_moment_μB_per_formula_unit": 2.77, "magnetisation_T": 0.68, "site_moments_μB": {"Ni1": 0.87, "Ni2": 0.88, "Ni3": 0.9, "Pt": 0.34}, "spin_polarisation_at_fermi_level_percent": -79, "with_spin_orbit": {"sizes_of_spin_moments_μB": {"Ni": 0.86, "Pt": 0.33}, "net_spin_moment_μB_per_formula_unit": 2.69}, "without_it_on_the_same_k_points": {"sizes_of_spin_moments_μB": {"Ni": 0.88, "Pt": 0.34}, "net_spin_moment_μB_per_formula_unit": 2.74}, "list_of_orders": [{"order": "parallel spins", "energy_meV_per_magnetic_atom": 0}, {"order": "no moments", "energy_meV_per_magnetic_atom": 128}]}, "measured": ["Measured on Ni0.75Pt0.25 (alloy): saturation moment per atom 0.44 μB."], "ground_state": {"method": "r²SCAN", "program": "dft", "energy_above_hull_meV_per_atom": 13}, "notes_on_the_results": {"notes": ["By their coarse meshes of k-points, the list's energies can be several meV off.", "The polarisation is averaged over about 0.1 eV, and is negative since it favours the minority spin.", "The crystal lies 13 meV per atom above another structure of this formula, one from the Materials Project in space group Pm-3m.", "This is the lowest state found from ten collinear starts. The list's distances and energies, per Ni, are from rougher runs with fewer k-points, on the structure relaxed from parallel spins. With the two compared states relaxed and with the full k-points, the best other state lies 122 meV per Ni higher."]}}